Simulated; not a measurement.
{"formula": "SrZrPd2Sb2", "space_group": "P-3m1", "property": "electric field gradients and quadrupole couplings", "method": {"name": "r²SCAN", "program": "our DFT code", "known_error": "In our tests on 74 crystals, 83 quadrupole couplings of various elements lay typically 10% from the measured ones, and within 25% four times in five, though small ones can be far off."}, "notes": ["The gradients are for atoms at rest. Vzz is the tensor's principal value of largest size. A coupling is the size of eQVzz/h, for the isotope's tabulated quadrupole moment Q (Stone, IAEA, INDC(NDS)-0833, 2021).", "Spin–orbit coupling is left out, which can move the gradients at and beside Sb. In our tests it moved some heavy elements' by next to nothing, and Bi's in Bi₂Se₃ by over half.", "The gradient at Pd is what is left of large parts that cancel. In our repeats of gradients over 0.3 × 10²¹ V/m² that passed our other checks, our DFT code's and VASP's sizes differed by over a quarter at 3 of 36 sites of Pd and 12 of 55 of Pt."], "caution": "Some of these results are doubtful; see the notes after them.", "structure": {"cell": {"a": 4.553, "c": 7.91}, "sites": [["Sr", "1a", 0, 0, 0], ["Zr", "1b", 0, 0, 0.5], ["Pd", "2d", "1/3", "2/3", 0.3523], ["Sb", "2d", "1/3", "2/3", 0.7318]], "relaxed_in": "r²SCAN", "starting_structure": "a calculated one from the Alexandria database"}, "values": {"sites": {"Sr": {"Vzz_1e21_V_per_m2": -1.02, "asymmetry": 0.0, "isotope": "87Sr", "quadrupole_coupling_size_MHz": 7.51, "highest_NQR_line_MHz": 1.25}, "Zr": {"Vzz_1e21_V_per_m2": 5.62, "asymmetry": 0.0, "isotope": "91Zr", "quadrupole_coupling_size_MHz": 23.9, "highest_NQR_line_MHz": 7.17}, "Pd": {"Vzz_1e21_V_per_m2": 2.49, "asymmetry": 0.0, "isotope": "105Pd", "quadrupole_coupling_size_MHz": 39.8, "highest_NQR_line_MHz": 11.9}, "Sb": {"Vzz_1e21_V_per_m2": -4.03, "asymmetry": 0.0, "Vzz_axis": "along c (towards a neighbouring Pd)", "isotope": "121Sb", "quadrupole_coupling_size_MHz": 52.9, "highest_NQR_line_MHz": 15.9}}}, "ground_state": {"method": "r²SCAN", "program": "our DFT code", "energy_above_hull_meV_per_atom": 8, "magnetic_order": "none"}, "notes_on_the_results": {"notes": ["By Löwdin's projections, Sb's p orbital along the axis of Vzz holds 1.31 electrons, and the two across it 1.25 each on average. These counts move charge from anions to cations, so they compare only between sites with like neighbours, and to about 0.03 electron. In our tests an imbalance of under 0.2 electron followed the gradient poorly.", "At Sr, Zr and Pd, a coarser mesh of k-points may change the gradient by up to a quarter, or by 0.04 × 10²¹ V/m² where it is small."]}, "run_times": {"this_property": ["Our DFT code, r²SCAN single point with electric field gradients (6 atoms, 3,564 k-points): 15 s on 16 vCPUs (AMD EPYC).", "Our DFT code, r²SCAN single point with electric field gradients (6 atoms, 1,536 k-points): 21 s on 4 vCPUs (AMD EPYC).", "Our DFT code, r²SCAN single point (6 atoms, 847 k-points): 23 s on 4 vCPUs (AMD EPYC).", "Together these used 6.9 vCPU-minutes."]}}